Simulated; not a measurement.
{"formula": "CsRb3Hg2Pb2", "space_group": "Pm", "property": "refractive index and optical absorption", "method": {"name": "r²SCAN with spin–orbit coupling, by independent particles, with the shift that would give HSE06's gap without the coupling, and without excitons, local fields or phonons", "program": "dft", "known_error": "In our tests it missed 15 measured gaps of compounds of Tl, Pb or Bi by 0.4 eV on average, mostly too low, and eight refractive indices were 4% too high."}, "notes": ["Each transition is smeared by 0.1 eV, which limits how well an onset is placed.", "The remaining notes are on the crystal's structure and ground state.", "Without spin–orbit coupling, the gap in r²SCAN of a compound of Pb, Bi or Po can be far wider than the real one, as it is in PbTe and Bi₂Te₃."], "caution": "Some of these results are doubtful; see the notes after them.", "values": {"refractive_index_at_long_wavelengths": 3.58, "electronic_permittivity": 12.8, "refractive_index_at_589_nm": 2.88, "refractive_index_at_589_nm_by_polarisation": {"along b": 2.94, "at 51° from a": 3.47, "at 34° from c": 2.22}, "birefringence_at_long_wavelengths": 0.878, "birefringence_at_589_nm": 1.252, "abbe_number": null, "onset_of_direct_absorption_at_1_per_μm_eV": 0.74, "onset_above_band_gap_eV": 0.24, "onset_of_direct_absorption_at_10_per_μm_eV": 1.25, "direct_absorption_at_589_nm_per_μm": 66, "efficiency_of_an_ideal_solar_cell_0.5_μm_thick_by_direct_absorption_percent": 12.9}, "structure": {"cell": {"a": 7.101, "b": 7.13, "c": 7.357, "beta": 107.82}, "sites": [["Cs", "1a", 0, 0, 0], ["Rb", "1a", 0.3387, 0, 0.6661], ["Rb", "1b", 0.0308, 0.5, 0.3273], ["Rb", "1b", 0.6843, 0.5, 0.6567], ["Hg", "2c", 0.5206, 0.2505, 0.1592], ["Pb", "1a", 0.7642, 0, 0.4364], ["Pb", "1b", 0.2582, 0.5, 0.8953]], "relaxed_in": "r²SCAN", "starting_structure": "a calculated one from the Open Quantum Materials Database"}, "ground_state": {"method": "r²SCAN", "program": "dft", "energy_above_hull_meV_per_atom": 10, "magnetic_order": "none"}, "notes_on_the_results": {"notes": ["Every transition is moved up by 0.11 eV, which without the coupling would make the least direct gap 0.58 eV, as in HSE06. The coupling widens r²SCAN's least direct gap by 0.02 eV, to 0.49 eV, which the shift makes 0.61 eV. It leaves r²SCAN's band gap as it is, so the band gap is taken as the 0.50 eV in HSE06.", "Some polarisation reaches 1 per μm at 0.65 eV, and at 0.90 eV all of them do, a spread of 0.24 eV. The first polarisation lies at 29° from c and the last at 46° from a, 89° apart.", "Up to 8 eV, the mean ε₂, smoothed by 0.1 eV, has peaks of 21 at 1.9 eV, 3.5 at 4.3 eV and 3.7 at 5.5 eV.", "Light of 589 nm lies above the direct gap, so the index there is the real part of a complex one, which we haven't tested and which can change fast with the wavelength. The mean index doesn't rise from 656 nm to 486, where it is 3.86 and 1.72, so it has no Abbe number.", "Sunlight (AM1.5G) offers 66.7 mA/cm² above the band gap of 0.50 eV, of which a film 500 nm thick on a mirror, with no reflection at its front, absorbs 58.4 by direct transitions. With only the radiative loss of a perfect absorber with that gap, a film's efficiency would be 12.9%.", "Without the coupling, by the same functional and shift, absorption would reach 1 per μm at 0.68 eV, which is 0.18 eV above its band gap of 0.50 eV; the spread between polarisations would be 0.35 eV; at 589 nm the absorption would be 80 per μm and the index 2.65; a film's efficiency would be 13.1%.", "The coupling could be strong enough here to have inverted the bands, which this crystal's symmetry wouldn't show. If it has, this isn't an ordinary insulator's spectrum.", "The onsets share the error of HSE06's gap. In our tests on 27 semiconductors to which it gave under 1 eV, HSE06 missed the measured gap by 0.2 eV on average."]}, "run_times": {"this_property": ["r²SCAN single point, 2 runs (8 atoms): 8 s (24 k-points) and 23 s (120 k-points) on 4 vCPUs (Intel Xeon).", "HSE06 single point with band energies (8 atoms, 40 k-points, bands at 5 k-points): 28 s on 16 vCPUs (Intel Xeon).", "r²SCAN+SOC single point with band energies (8 atoms, 40 k-points, with a search for the band edges over many further k-points): 25 s on 16 vCPUs (Intel Xeon).", "r²SCAN+SOC ground state and band symmetries (8 atoms, 4×4×4 k-mesh): 1.8 min on 16 vCPUs (Intel Xeon).", "r²SCAN+SOC single point with independent-particle optics (8 atoms, 96 k-points, 768-point k-mesh for the optics, 222 bands): 6.5 min on 16 vCPUs (Intel Xeon).", "r²SCAN single point with independent-particle optics (8 atoms, 96 k-points, 768-point k-mesh for the optics, 111 bands): 81 s on 16 vCPUs (Intel Xeon).", "r²SCAN single point with independent-particle optics (8 atoms, 90 k-points, 111 bands, k·p interpolation between the k-points): 3.8 min on 4 vCPUs (Intel Xeon).", "Together these used 3.1 vCPU-hours."]}}